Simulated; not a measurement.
{"formula": "Dy3SbO3", "space_group": "C2/m", "property": "refractive index and optical absorption", "method": {"name": "r²SCAN by independent particles, moved to HSE06's gap, without excitons, local fields, phonons or spin–orbit coupling", "program": "our DFT code"}, "notes": ["If p, d or f levels of Sb form a band edge, spin–orbit coupling mixes them, which can brighten a weak or forbidden transition, though not one that parity forbids, and can shrink the spread between polarisations. The 4f electrons of Dy are held in the core, so every transition from or to them is missing, and the real crystal can absorb light below these onsets.", "The onsets share the error of HSE06's gap. In our tests on six semiconductors with 4f electrons in the core, HSE06's gap was narrower than the measured one, mostly an edge of absorption, by 0.35 eV on average and by up to 0.6.", "Coordinates of k are in the reciprocal axes of the conventional cell.", "The remaining notes are on the crystal's structure and ground state.", "Dy is calculated as trivalent, with its 4f electrons held in the core, so their moment and levels are left out. Its PAW file is pslibrary's, regenerated with an added f projector that was set by agreement with VASP.", "The ground state's values with spin–orbit coupling are our DFT code's without it, plus the changes that VASP finds in r²SCAN, since our DFT code can't add it with our PAW files that hold 4f electrons in the core."], "caution": "Some of these results are doubtful; see the notes after them.", "structure": {"cell": {"a": 13.045, "b": 3.853, "c": 11.672, "beta": 118.55}, "sites": [["Dy", "4i", 0.1203, 0, 0.4414], ["Dy", "4i", 0.129, 0, 0.9001], ["Dy", "4i", 0.3442, 0, 0.7934], ["Sb", "4i", 0.3802, 0, 0.3189], ["O", "4i", 0.063, 0, 0.195], ["O", "4i", 0.3106, 0, 0.5908], ["O", "4i", 0.3376, 0, 0.9865]], "relaxed_in": "r²SCAN", "starting_structure": "a calculated one from the Materials Project"}, "values": {"refractive_index_at_long_wavelengths": 2.84, "electronic_permittivity": 8.05, "refractive_index_at_589_nm": 3.11, "refractive_index_at_589_nm_by_polarisation": {"at 14° from a": 2.85, "along b": 3.44, "at 42° from c": 3.18}, "birefringence_at_long_wavelengths": 0.592, "birefringence_at_589_nm": 0.589, "abbe_number": null, "onset_of_direct_absorption_at_1_per_μm_eV": 1.6, "onset_above_band_gap_eV": 0.67, "onset_of_direct_absorption_at_10_per_μm_eV": 1.76, "direct_absorption_at_589_nm_per_μm": 12, "efficiency_of_an_ideal_solar_cell_0.5_μm_thick_by_direct_absorption_percent": 15.2}, "ground_state": {"method": "r²SCAN", "program": "our DFT code", "energy_above_hull_meV_per_atom": 34, "magnetic_order_without_4f_moments": "none"}, "notes_on_the_results": {"notes": ["Every transition is moved up by 0.26 eV, which makes the least direct gap 1.45 eV, as in HSE06. The band gap in HSE06 is 0.93 eV, and without phonons nothing is absorbed between the two.", "The transition across r²SCAN's least direct gap, at a point near k = (0.83, 0, −0.83), is forbidden or nearly so: its Kane energy 2|p|²/m is under 0.01 eV. The first transition at that point whose mean Kane energy is 1 eV or more lies 0.30 eV higher.", "Some polarisation reaches 1 per μm at 1.56 eV, and at 2.21 eV all of them do, a spread of 0.65 eV. The first polarisation lies along b and the last at 3° from a, 90° apart.", "Up to 8 eV, the mean ε₂, smoothed, has 5 peaks, of which the lowest in energy and the most prominent are 4.6 at 1.9 eV, 8.3 at 3.4 eV, 8.6 at 4.0 eV and 7.4 at 4.6 eV.", "Light of 589 nm lies above the direct gap, so the index there is the real part of a complex one, which we haven't tested and which can change fast with the wavelength. The mean index rises by 0.0494 from 656 to 486 nm, for an Abbe number of 42.6, which doesn't count, since the crystal absorbs at or near those wavelengths.", "Sunlight (AM1.5G) offers 51.8 mA/cm² above the band gap of 0.93 eV, of which a film 500 nm thick on a mirror, with no reflection at its front, absorbs 26.4 by direct transitions. With only the radiative loss of a perfect absorber with that gap, a film's efficiency would be 15.2%. With so indirect a gap a real film also absorbs with a phonon's help, as silicon does, and could be far more efficient.", "The remaining notes are on the crystal's structure and ground state.", "At its size, the gap in r²SCAN is typically 20 to 40% too narrow, by our tests, and can be under half the real one."], "on_the_method": {"known_error": "We have no test with 4f electrons held in the core, and in our tests on 54 other crystals with direct gaps over 1.2 eV, it missed the refractive index measured below the gap by 3% on average."}}, "run_times": {"this_property": ["Our DFT code, HSE06 single point with band energies (14 atoms, 81 k-points, bands at 8 k-points): 7.6 min on 16 vCPUs (AMD EPYC).", "Our DFT code, r²SCAN single point with independent-particle optics, 2 runs (14 atoms, 135 k-points): 35 s (1 k-point for the optics, 50 empty bands) and 17 min (81 empty bands) on 4 vCPUs (AMD EPYC).", "Together these used 3.2 vCPU-hours."]}}